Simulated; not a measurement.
{"formula": "Fe2Pd9Ag", "space_group": "P4/mmm", "property": "magnetocrystalline anisotropy and orbital moments", "method": {"name": "r²SCAN with spin–orbit coupling, in the projected form, by second variation, summed by tetrahedra", "program": "dft", "known_error": "On 20 ferromagnetic metals in our tests, given their measured structures and orders, it had the measured easy direction for 16 and the anisotropy constant within a factor of two for 10, but another order can reverse its sign. r²SCAN has no unique form for spins that can tilt. On 60 random magnets with small cells, in the DFT code but with smearing, older PAW data and coarser k-meshes, the spin–orbit part in its multicollinear form, which we trust less, differed from the projected form's by a median of 21%, and had the other sign for 6. In the projected form, second variation came within 10% of self-consistent runs for 56 of the 58 of those that had both."}, "notes": ["The anisotropy is for 0 K, and includes the dipolar energy. We haven't tested the orbital moments against measurements.", "An element's sites are numbered as they come in the structure.", "The remaining notes are on the crystal's structure and ground state.", "r²SCAN puts the magnetic metals Cr, Fe and Co too low in energy beside many of their compounds, so one that has been made can seem unstable, most of all where that element is among its competing phases.", "r²SCAN can give a metal moments that are too large, or that the real one lacks, and can choose the wrong order."], "structure": {"cell": {"a": 3.902, "c": 11.626}, "sites": [["Fe", "2g", 0, 0, 0.3324], ["Pd", "1c", 0.5, 0.5, 0], ["Pd", "2e", 0, 0.5, 0.5], ["Pd", "2h", 0.5, 0.5, 0.3379], ["Pd", "4i", 0, 0.5, 0.1764], ["Ag", "1a", 0, 0, 0]], "relaxed_in": "r²SCAN", "starting_structure": "a calculated one from the Alexandria database"}, "values": {"anisotropy_constant_MJ_per_m3": -0.43, "anisotropy_energy_meV_per_magnetic_atom": -0.24, "easy_plane_at_right_angles_to": "c", "direction_is_clear_of_the_k_point_error": true, "field_that_turns_it_out_of_the_plane_T": 1.7, "spin_magnetisation_T": 0.64, "orbital_moments_μB": {"spins along c": {"Fe": 0.066, "Pd1": 0.031, "Pd2": 0.034, "Pd3": 0.034, "Pd4": 0.034}, "spins along a": {"Fe": 0.063, "Pd1": 0.034, "Pd2": 0.036, "Pd3": 0.034, "Pd4": 0.036}}}, "ground_state": {"method": "r²SCAN", "program": "dft", "energy_above_hull_meV_per_atom": 18, "magnetic_order": "ferromagnetic"}, "notes_on_the_results": {"notes": ["Spin–orbit coupling is added to the collinear state by second variation. In r²SCAN the spin moments within atomic spheres are Fe 3.56, Pd1 0.24, Pd2 0.37, Pd3 0.37, Pd4 0.33 μB. The magnetic atoms are taken to be those of Fe.", "The spins lie in the plane at right angles to c. Along c they cost 0.238 meV per magnetic atom more, so K = −0.43 MJ/m³, to within about 0.05 from the k-points and how they are summed.", "In meV per magnetic atom, the energy along a less that along c is made of −0.166 from spin–orbit coupling in second variation with smearing, −0.043 from removing the smearing and −0.029 from the dipolar fields between the atoms (without a sample's shape). Half the change in each element's spin–orbit energy is Fe +0.023, Pd −0.180, Ag −0.006. That splits what two elements cause together equally between them, and would add up to the first part if second order were exact.", "Orbital moments are means over a site's atoms, projected on orthogonalised (Löwdin) atomic orbitals, in second variation, and positive where parallel to the atom's spin.", "As a magnet it has no easy axis, and so no magnetic hardness.", "The dipolar part is summed over the spin density of the run without spin–orbit coupling. It leaves out each atom's field on itself, taking an atom to be all the points that lie nearest to it. With touching spheres as the atoms, it would be −0.030 meV per magnetic atom, in place of −0.029.", "In its projected form, r²SCAN sees the spin density only along the direction that is being tested, so a tilt of the spins away from that direction has no exchange field.", "The finest k-mesh has 1,600 points. The directions' energies are summed on it by tetrahedra, which have no smearing but converge more slowly with the k-mesh. The density, the spin and orbital moments and the elements' shares have a Gaussian smearing of 0.1 eV. The PAW data and the cutoff, of 561 eV, are the defaults of the DFT code."]}, "run_times": {"this_property": ["r²SCAN single point (12 atoms, 200 k-points, spin-polarised): 38 s on 4 vCPUs (Intel Xeon).", "NumPy and SciPy, dipolar sum over the spin density: 9 s on 4 vCPUs (Intel Xeon).", "r²SCAN single point with force-theorem magnetic anisotropy, continued from the converged state (12 atoms, 200 k-points, 1,600-point k-mesh for the non-self-consistent bands, spin-polarised): 4.0 min on 4 vCPUs (Intel Xeon).", "Together these used 19 vCPU-minutes."]}}